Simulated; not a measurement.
{"title": "Selective deposition: a molecule's loss from a full layer of Si(nBu)(OH)₃ [butyltrihydroxysilane] on amorphous Al₂O₃ with 7.2 OH per nm², by heat", "notation": "A star marks what is bound to the surface. Where an atom or a bond is called the face's, it may be the layer's.", "scope": "Only a few sorts of loss were searched, and “the by-product” is whatever leaves the layer. The molecule's going back as it came isn't among them. A step that takes a proton of the face's was tried only for a molecule with one nearby. No other isomer of what leaves was searched.", "series": [{"series": "Selective deposition: a molecule's loss from a layer of Si(nBu)(OH)₃ [butyltrihydroxysilane] on each surface, by heat", "what_changes": "the surface"}, {"series": "Selective deposition: a molecule's loss from a layer of each inhibitor on amorphous Al₂O₃ with 7.2 OH per nm², by heat", "what_changes": "the inhibitor"}], "method": {"slab": "The slab was cut from a glass that the learned potential PET-MAD-S 1.6 quenched from the melt, and that r²SCAN+rVV10 relaxed to zero stress. Its lower part is held, and carries three split water molecules. That potential placed the water, and annealed the slab, and r²SCAN+rVV10 then chose among several forms. It carries a layer of SiC₄H₁₁O₂ from Si(nBu)(OH)₃, held by Si–O and O–Al bonds, in place of some of the face's H (Si(nBu)(OH)₃ + H* → SiC₄H₁₁O₂* + H₂O), with 4 in the cell, or 3.6 per nm². Learned potentials proposed that packing, and it's full by our own criterion. For each sort of loss up to three molecules were tried, from the half that the potential finds better held (or the nearest pairs, for a disulfide), and the easiest is given. A weaker one may go sooner, and the last ones later. For this record DFT relaxed all but the 52 held atoms of the slab's 179 (Al₃₆Si₄C₁₆H₅₄O₆₉), in a periodic cell of 10.36 by 10.70 Å at 90° (1.11 nm²) that is 32.5 Å high.", "dft": "Plane-wave PAW DFT, with a cutoff of 540 eV (around which the plane waves fade out), the Γ point alone, Gaussian smearing of 0.01 eV and a dipole correction. Each gas is one molecule in a box, at the same cutoff. Structures were converged on r²SCAN+rVV10's own forces, to 0.03 eV/Å unless a doubt says otherwise, by our optimiser, in which a learned potential only chooses the next point. Each energy is then a single point with a search for lower electronic states, magnetic ones included. The values in HSE06-D3(BJ), optB88-vdW, rev-vdW-DF2 and ωB97M-V are such single points on r²SCAN+rVV10's structures, and not those methods' own minima or saddles.", "search_for_reactions": "The sorts of reaction were chosen by rule, from the molecule's groups and the face's sites. Each was searched with the potential PET-MAD (PET-MAD-S 1.6, learned from r²SCAN without spin), with D3(BJ) added, from many conformers at a few sites of each kind, by climbing from half-made bonds and by driving them. DFT followed the likeliest paths of the likeliest sorts, going by their tops and by how firmly their products are held. A product is its own path's, and a lower one may lie at another site. A saddle has a negative curvature in DFT, and was followed down on both sides. No barrier was searched for between the layer and a path's own start. A lower path, or another reaction altogether, may exist.", "warnings": "The optimiser's points go through the program's interface for dynamics, which can warn of a trajectory's energy whenever the search jumps to an unrelated structure. A real change of electronic state at a given structure shows against its single point, and is then listed as a doubt.", "states": "All of these are r²SCAN+rVV10's, unless a key names another method. An atom's number is its place in the cell, and a bonded neighbour is any atom within about 1.3 times the sum of the covalent radii, which at a saddle can be a mere contact. Energies count from the surface before the step, with any arriving gas far away. An imaginary wavenumber is from DFT's curvature along a direction that the optimiser's model gave, so its size is a lower limit. A slab's gap and edges are those of the whole thin slab at its k-points, surface states and underside included, so they aren't the material's own. Where a molecule has no bound empty level, its LUMO is a state of its box. The dipole is the whole cell's, and is positive where its positive end is on top. Lists of vibrations hold the other atoms still, and so can give a smaller imaginary one. Positions are those of the molecule and the atoms that hold it, with the vacuum along +z."}, "known_errors": ["This method's transition states missed our check against measurements: r²SCAN+rVV10 put 18 of 19, mostly of small molecules on silicon and metals, lower against the gas than experiments do, and was off by 0.38 eV on average (76% of their mean size, or 3.7 decades in a rate at 250 °C), and rev-vdW-DF2 by 0.30 eV (59%). A second check judged r²SCAN+rVV10's mean errors by pass marks that we fixed beforehand. Its measurements are mostly of small molecules, and its desorptions mostly of weakly bound ones, near 200 K. The 55 free-energy barriers to desorption from metals were 22% off, mostly too high, which passes, but is no better than guessing one value for all (rev-vdW-DF2 was 30% off, mostly too low, and misses). Without Au and Ag r²SCAN+rVV10's error is 32%, which would miss. The 31 on bare oxides and graphite were 18% off, which passes (rev-vdW-DF2 was 29% off, and misses). The 20 prefactors of desorption were 1.5 decades off, mostly too high, which only just passes, but is no better than guessing one value for all. The 16 free-energy barriers to a first reaction on metals were 26% off, mostly too low, which misses (rev-vdW-DF2 was 26% off, mostly too low, and misses). The 14 free-energy barriers to a layer's decomposition on metals were 51% off, mostly too high, which misses, and is no better than guessing one value for all (rev-vdW-DF2 was 50% off, and misses). The worst was four times too high, in a perfect layer that left its fragments no free site, and 3 more layers gave no value. The 10 chances that a precursor reacts at a collision were 4.2 decades off, too high in 8, which misses, and is no better than guessing one value for all (rev-vdW-DF2 was 4.0 decades off, too high in 8, and misses). About half of those references are our estimates from the dose that saturates a face, whereas the calculation is for its best site. The 12 chances that H₂ or CH₄ reacts at a collision with a metal were 1.6 decades off, too high in 12, which passes (rev-vdW-DF2 was 1.0 decades off, too high in 10, and passes). The 43 full layers' densities were 27% off, which misses. On metals the outcome was right for 42 of 43 molecules that react on heating, and 18 of 27 that leave whole, which misses. Another 5 of its slowest cases hadn't ended. No rate was checked for a precursor of Mo, Ru or Hf, on a native oxide, or for any precursor on a layer.", "Outside the rates, energies are electronic ones, extrapolated to no smearing, with no zero-point, thermal or entropy terms and no spin–orbit coupling. They hold for this slab and coverage, and the slab's size wasn't varied for this case.", "The layer is one small, perfect patch, and its neighbours' rearranging adds noise to every energy. A molecule beside a gap, a step or an earlier loss may go much sooner. One that has made further bonds to the face or to its neighbours, which this layer leaves out, may go much later.", "These are calculated steps on ideal slabs, and no forecast of whether or where a film grows, even where the methods agree. A rule that we built on such steps called 22 of 50 published cases of selective deposition rightly (44%), where always saying “no selectivity” gets 25.", "The Al₂O₃ slab isn't in its lowest form. The values here count from the slab as it was prepared, unless they say otherwise."], "doubts": ["This is one patch of 1.1 nm² of one glass, whose sites differ from each other and from other patches'."], "reactions": [{"sort": "loss of its tail with a proton of the face's", "equation": "C₄H₁₁O₂Si* + H* → C₄H₁₀ + H₂O₂Si*", "reacting_bonds": {"where_the_path's_search_began": "with the proton of an OH bonded to two Al, for the first molecule that was tried", "bonds_to_form": ["H102–C166"], "bonds_to_break": ["Si162–C166", "O71–H102"], "pairs_that_the_search_drew_together": ["Si162–O71"]}, "outcome": "Two saddles were found on the path.", "values": [{"quantity": "energy of the highest saddle, from the surface before it", "eV": {"r²SCAN+rVV10": 2.53, "HSE06-D3(BJ)": 2.67, "optB88-vdW": 2.39, "rev-vdW-DF2": 2.4, "ωB97M-V": 2.6}, "agreement": "The slab's 5 methods with dispersion agree on the sign, and span 0.28 eV, or 11% of r²SCAN+rVV10's value."}, {"quantity": "reaction energy with all the products on the surface, from the surface before it", "eV": {"HSE06-D3(BJ)": -0.71, "optB88-vdW": -0.75, "rev-vdW-DF2": -0.71, "ωB97M-V": -0.78}}, {"quantity": "reaction energy with the by-product in the gas, from the surface before it", "eV": {"HSE06-D3(BJ)": -0.3, "optB88-vdW": -0.17, "rev-vdW-DF2": -0.34, "ωB97M-V": -0.33}}, {"quantity": "desorption energy of the by-product, which includes the surface's relaxation afterwards, with no barrier searched for", "eV": {"HSE06-D3(BJ)": 0.41, "optB88-vdW": 0.58, "rev-vdW-DF2": 0.38, "ωB97M-V": 0.45}}], "notes": ["Where two minima follow each other on the path, the saddle between them wasn't located. They can differ in conformation or in bonding."], "states": [{"state": "the path's start", "is": "a minimum", "energy_eV": 0.04, "lengths_Å": {"H102–C166": 3.05, "Si162–C166": 1.85, "O71–H102": 0.98, "Si162–O71": 3.4}}, {"state": "saddle 1", "is": "a saddle", "energy_eV": 2.46, "lengths_Å": {"H102–C166": 1.17, "Si162–C166": 2.12, "O71–H102": 1.82, "Si162–O71": 3.21}, "angles_deg": {"Si162–C166–H102": 64, "O71–H102–C166": 156}, "imaginary_wavenumber_per_cm": 50, "bonded_neighbours_Å": {"O71": "Al89 1.81, Al88 1.82", "H102": "C166 1.17", "Si162": "O103 1.56, O178 1.61, O176 1.63, C166 2.12", "C166": "H174 1.10, H175 1.11, H102 1.17, C165 1.53, Si162 2.12"}, "bader_charges_e": {"O71": -1.61, "H102": 0.22, "Si162": 3.26, "C166": -0.52}, "gap_eV": {"r²SCAN+rVV10": 4.34, "HSE06-D3(BJ)": 5.38}, "dipole_e_Å": 0.3}, {"state": "intermediate 1", "is": "a minimum", "energy_eV": 2.46, "lengths_Å": {"H102–C166": 1.15, "Si162–C166": 2.18, "O71–H102": 1.95, "Si162–O71": 3.27}}, {"state": "intermediate 2", "is": "a minimum", "energy_eV": 2.45, "lengths_Å": {"H102–C166": 1.13, "Si162–C166": 2.37, "O71–H102": 2.76, "Si162–O71": 3.29}, "other_bonds_since_the_reactants": "H102–Si162 formed"}, {"state": "saddle 2", "is": "a saddle", "energy_eV": 2.53, "lengths_Å": {"H102–C166": 1.12, "Si162–C166": 2.45, "O71–H102": 2.55, "Si162–O71": 2.7}, "angles_deg": {"Si162–C166–H102": 49, "O71–H102–C166": 97}, "imaginary_wavenumber_per_cm": 94, "bonded_neighbours_Å": {"O71": "Al88 1.82, Al89 1.83", "H102": "C166 1.12", "Si162": "O103 1.56, O178 1.61, O176 1.63", "C166": "H174 1.09, H175 1.10, H102 1.12, C165 1.53"}, "bader_charges_e": {"O71": -1.62, "H102": -0.12, "Si162": 3.22, "C166": -0.04}, "gap_eV": {"r²SCAN+rVV10": 4.18, "HSE06-D3(BJ)": 5.27}, "dipole_e_Å": 0.3}, {"state": "the path's end", "is": "a minimum", "lengths_Å": {"H102–C166": 1.09, "Si162–C166": 4.87, "O71–H102": 5.13, "Si162–O71": 1.67}, "bonded_neighbours_Å": {"O71": "Si162 1.67, Al88 1.88, Al89 1.92", "H102": "C166 1.09", "Si162": "O103 1.60, O176 1.62, O178 1.66, O71 1.67", "C166": "H102 1.09, H174 1.09, H175 1.09, C165 1.53"}, "bader_charges_e": {"O71": -1.71, "H102": 0.0, "Si162": 3.33, "C166": 0.04}, "gap_eV": {"r²SCAN+rVV10": 4.66, "HSE06-D3(BJ)": 5.72}, "dipole_e_Å": -0.13}, {"state": "the surface after the step", "is": "a minimum", "lengths_Å": {"Si162–O71": 1.67}, "bonded_neighbours_Å": {"O71": "Si162 1.67, Al88 1.89, Al89 1.92", "Si162": "O103 1.60, O176 1.62, O178 1.65, O71 1.67"}, "bader_charges_e": {"O71": -1.71, "Si162": 3.33}, "gap_eV": {"r²SCAN+rVV10": 4.65, "HSE06-D3(BJ)": 5.72}, "band_edges_from_the_vacuum_eV": {"r²SCAN+rVV10": {"highest_filled": -6.55, "lowest_empty": -1.9}, "HSE06-D3(BJ)": {"highest_filled": -7.4, "lowest_empty": -1.68}}, "dipole_e_Å": -0.11}, {"state": "the leaving gas", "is": "a molecule of C₄H₁₀", "lengths_Å": {"H102–C166": 1.09}, "bonded_neighbours_Å": {"H102": "C166 1.09", "C166": "H174 1.09, H102 1.09, H175 1.09, C165 1.52"}, "bader_charges_e": {"H102": -0.02, "C166": 0.05}, "homo_lumo_gap_eV": {"r²SCAN+rVV10": 7.77, "HSE06-D3(BJ)": 8.16}}], "vibrations_at_its_top": {"method": "r²SCAN+rVV10, harmonic, with imaginary wavenumbers written as negative", "moving_atoms": "C4H12O3Si", "zero_point_energy_less_the_reactants_eV": -0.07, "wavenumbers_per_cm": [3811, 3130, 3093, 3084, 3067, 3059, 3036, 3023, 3012, 3007, 2759, 2472, 1501, 1496, 1485, 1478, 1465, 1450, 1399, 1376, 1364, 1321, 1302, 1300, 1265, 1183, 1129, 1098, 1020, 1005, 970, 945, 940, 909, 889, 830, 815, 760, 606, 550, 530, 505, 455, 412, 368, 362, 347, 299, 282, 244, 219, 208, 182, 160, 127, 104, 79, 63, 47, -59]}, "positions_Å": {"saddle 2": "O71 8.95 6.79 16.00; Al88 9.97 7.09 14.52; Al89 7.73 5.71 15.16; H102 9.04 6.98 18.54; O103 8.20 9.53 16.85; Si162 9.12 8.77 17.84; C163 6.52 8.29 21.18; C164 7.75 7.39 21.25; C165 7.77 6.33 20.16; C166 7.94 6.80 18.72; H167 6.57 9.08 21.93; H168 6.41 8.76 20.20; H169 5.61 7.71 21.36; H170 7.75 6.87 22.22; H171 8.66 7.98 21.22; H172 8.55 5.59 20.36; H173 6.82 5.78 20.17; H174 7.76 6.01 18.00; H175 7.25 7.62 18.47; O176 8.99 9.41 19.33; O178 10.69 8.51 17.64", "the surface after the step": "O71 8.92 6.88 15.95; Al88 10.00 7.10 14.41; Al89 7.68 5.66 15.11; O103 8.28 9.40 16.79; Si162 8.85 7.97 17.20; O176 8.00 7.26 18.39; O178 10.43 8.15 17.66"}}, {"sort": "leaving with a proton of the face's", "equation": "C₄H₁₁O₃Si* + H* → Si(nBu)(OH)₃", "reacting_bonds": {"where_the_path's_search_began": "with the proton of an OH bonded to two Al, for the second molecule that was tried", "bonds_to_form": ["H106–O105"], "bonds_to_break": ["O69–H106"], "bonds_free_to_break_or_stay": ["O105–Al75"]}, "outcome": "One saddle was found on the path.", "values": [{"quantity": "energy of the highest saddle, from the surface before it", "eV": {"r²SCAN+rVV10": 1.32, "HSE06-D3(BJ)": 1.37, "optB88-vdW": 1.27, "rev-vdW-DF2": 1.25, "ωB97M-V": 1.36}, "agreement": "The slab's 5 methods with dispersion agree on the sign, and span 0.12 eV, or 9% of r²SCAN+rVV10's value."}, {"quantity": "reaction energy with all the products on the surface, from the surface before it", "eV": {"r²SCAN+rVV10": 1.17, "HSE06-D3(BJ)": 1.19, "optB88-vdW": 1.13, "rev-vdW-DF2": 1.12, "ωB97M-V": 1.12}, "agreement": "The slab's 5 methods with dispersion agree on the sign, and span 0.07 eV, or 6% of r²SCAN+rVV10's value."}, {"quantity": "reaction energy with the by-product in the gas, from the surface before it", "eV": {"r²SCAN+rVV10": 3.26, "HSE06-D3(BJ)": 3.26, "optB88-vdW": 3.45, "rev-vdW-DF2": 3.09, "ωB97M-V": 3.27}, "agreement": "The slab's 5 methods with dispersion agree on the sign, and span 0.36 eV, or 11% of r²SCAN+rVV10's value."}, {"quantity": "desorption energy of the by-product, which includes the surface's relaxation afterwards, with no barrier searched for", "eV": {"r²SCAN+rVV10": 2.09, "HSE06-D3(BJ)": 2.07, "optB88-vdW": 2.32, "rev-vdW-DF2": 1.97, "ωB97M-V": 2.15}, "agreement": "The slab's 5 methods with dispersion agree on the sign, and span 0.35 eV, or 17% of r²SCAN+rVV10's value."}], "states": [{"state": "the saddle", "is": "a saddle", "energy_eV": 1.32, "lengths_Å": {"H106–O105": 1.14, "O69–H106": 1.43, "O105–Al75": 1.9}, "angles_deg": {"O69–H106–O105": 175, "Al75–O105–H106": 110}, "imaginary_wavenumber_per_cm": 525, "bonded_neighbours_Å": {"O69": "Al80 1.73, Al68 1.79", "Al75": "O90 1.78, O79 1.83, O77 1.86, O100 1.90, O105 1.90", "O105": "H106 1.14, Si126 1.67, Al75 1.90", "H106": "O105 1.14"}, "bader_charges_e": {"O69": -1.62, "Al75": 2.59, "O105": -1.59, "H106": 0.64}, "gap_eV": {"r²SCAN+rVV10": 4.64, "HSE06-D3(BJ)": 5.72}, "dipole_e_Å": 0.0}, {"state": "the path's end", "is": "a minimum", "energy_eV": 1.17, "lengths_Å": {"H106–O105": 0.98, "O69–H106": 2.62, "O105–Al75": 1.95}, "bonded_neighbours_Å": {"O69": "Al80 1.68, Al68 1.73", "Al75": "O90 1.77, O77 1.84, O79 1.86, O100 1.87, O105 1.95", "O105": "H106 0.98, Si126 1.71, Al75 1.95", "H106": "O105 0.98"}, "bader_charges_e": {"O69": -1.68, "Al75": 2.59, "O105": -1.52, "H106": 0.64}, "gap_eV": {"r²SCAN+rVV10": 4.42, "HSE06-D3(BJ)": 5.45}, "dipole_e_Å": 0.1}, {"state": "the surface after the step", "is": "a minimum", "bonded_neighbours_Å": {"O69": "Al80 1.68, Al68 1.72", "Al75": "O90 1.77, O77 1.84, O100 1.88, O79 1.88, O67 1.89"}, "bader_charges_e": {"O69": -1.68, "Al75": 2.58}, "gap_eV": {"r²SCAN+rVV10": 4.44, "HSE06-D3(BJ)": 5.47}, "band_edges_from_the_vacuum_eV": {"r²SCAN+rVV10": {"highest_filled": -6.28, "lowest_empty": -1.84}, "HSE06-D3(BJ)": {"highest_filled": -7.08, "lowest_empty": -1.61}}, "dipole_e_Å": -0.07, "other_bonds_since_the_reactants": "O67–Al75 formed, and O74–Al83 parted"}]}], "run_times": ["r²SCAN+rVV10 relaxation, with the learned potential PET-MAD choosing the steps, 3 runs (159 to 179 atoms): 66 to 360 s each on 16 vCPUs (AMD EPYC, Intel Xeon).", "r²SCAN+rVV10 single point, with a search for lower electronic states, 14 runs (159 to 179 atoms): 47 to 221 s each on 16 vCPUs (AMD EPYC, Intel Xeon).", "search for the step's paths with the learned potential PET-MAD and D3(BJ), 2 runs (179 atoms): 4,844 to 14,478 s each on 32 vCPUs (AMD EPYC).", "r²SCAN+rVV10 search for saddles and their ends in the DFT code, with the learned potential PET-MAD choosing the steps, 2 runs (179 atoms): 943 to 1,819 s each on 16 vCPUs (AMD EPYC, Intel Xeon).", "r²SCAN+rVV10 relaxation of a molecule in the DFT code, with the learned potential PET-MAD choosing the steps, 2 runs (14 to 20 atoms): 32 to 92 s each on 8 vCPUs (Intel Xeon).", "r²SCAN+rVV10 single point of a molecule in the DFT code, with a search for lower electronic states, 2 runs (14 to 20 atoms): 41 to 66 s each on 8 vCPUs (Intel Xeon).", "rev-vdW-DF2 single point of a molecule in the DFT code, with a search for lower electronic states, 2 runs (14 to 20 atoms): 19 to 34 s each on 8 vCPUs (AMD EPYC).", "optB88-vdW single point of a molecule in the DFT code, with a search for lower electronic states, 2 runs (14 to 20 atoms): 19 to 36 s each on 8 vCPUs (AMD EPYC).", "HSE06-D3(BJ) single point of a molecule in the DFT code, with a search for lower electronic states (20 atoms): 33 s on 16 vCPUs (AMD EPYC).", "ωB97M-V single point of a molecule in the DFT code, with a search for lower electronic states (20 atoms): 87 s on 16 vCPUs (AMD EPYC).", "rev-vdW-DF2 single point, with a search for lower electronic states (179 atoms): 143 s on 16 vCPUs (Intel Xeon).", "optB88-vdW single point, with a search for lower electronic states (179 atoms): 43 s on 16 vCPUs (AMD EPYC).", "HSE06-D3(BJ) single point, with a search for lower electronic states (179 atoms): 180 s on 16 vCPUs (AMD EPYC).", "ωB97M-V single point, with a search for lower electronic states (179 atoms): 494 s on 16 vCPUs (AMD EPYC).", "rev-vdW-DF2 single points on 3 structures in the DFT code, with a search for lower electronic states (179 atoms): 212 s on 16 vCPUs (Intel Xeon).", "optB88-vdW single points on 3 structures in the DFT code, with a search for lower electronic states (179 atoms): 123 s on 16 vCPUs (AMD EPYC).", "HSE06-D3(BJ) single points on 3 structures in the DFT code, with a search for lower electronic states (179 atoms): 491 s on 16 vCPUs (AMD EPYC).", "ωB97M-V single points on 3 structures in the DFT code, with a search for lower electronic states (179 atoms): 1,584 s on 16 vCPUs (AMD EPYC).", "HSE06-D3(BJ) single point of a molecule in the DFT code, with a search for lower electronic states (14 atoms): 23 s on 8 vCPUs (AMD EPYC).", "ωB97M-V single point of a molecule in the DFT code, with a search for lower electronic states (14 atoms): 60 s on 8 vCPUs (AMD EPYC).", "rev-vdW-DF2 single points on 4 structures in the DFT code, with a search for lower electronic states (179 atoms): 349 s on 16 vCPUs (Intel Xeon).", "optB88-vdW single points on 4 structures in the DFT code, with a search for lower electronic states (179 atoms): 238 s on 16 vCPUs (Intel Xeon).", "HSE06-D3(BJ) single points on 4 structures in the DFT code, with a search for lower electronic states (179 atoms): 662 s on 16 vCPUs (AMD EPYC).", "ωB97M-V single points on 4 structures in the DFT code, with a search for lower electronic states (179 atoms): 1,982 s on 16 vCPUs (AMD EPYC).", "r²SCAN+rVV10 force constants by finite differences in the DFT code, 13 runs (165 to 179 atoms): 111 to 2,935 s each on 16 vCPUs (AMD EPYC, Intel Xeon).", "r²SCAN+rVV10 force constants by finite differences in the DFT code (14 atoms): 712 s on 8 vCPUs (Intel Xeon)."]}